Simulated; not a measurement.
{"formula": "Rb2USi3O9", "space_group": "P6_3/m", "property": "refractive index and optical absorption", "method": {"name": "r²SCAN+U by independent particles, moved to HSE06's gap, without excitons, local fields, phonons or spin–orbit coupling", "program": "dft", "known_error": "We have no test on magnets, and in our tests on 54 other crystals with direct gaps over 1.2 eV, it missed the refractive index measured below the gap by 3% on average."}, "notes": ["In a magnet one shift for all transitions is crude, and those within an ion's own shell, which colour many such crystals, are missing. With uranium, spin–orbit coupling could lower the edge by anything from almost nothing to about 1.2 eV, and no value from this spectrum is corrected for that. If p, d or f levels of uranium form a band edge, spin–orbit coupling mixes them, which can brighten a weak or forbidden transition, though not one that parity forbids, and can shrink the spread between polarisations. r²SCAN+U misplaces the f levels of uranium, so the transitions from or to them are unreliable.", "Spin–orbit coupling, which is left out, splits a partly filled f shell, and may change the gap and this spectrum markedly.", "The onsets share the error of HSE06's gap. We have no test on such magnets, and in our tests on four magnetic dioxides of actinides HSE06 missed the measured gap by 0.3 eV on average.", "The remaining notes are on the crystal's structure and ground state.", "The ground state's moments on uranium are the spins alone, without the orbital moments that spin–orbit coupling brings. The real moments on uranium, and their order, may be quite different, or they may vanish.", "In our tests on UO₂, CeO₂ and CeF₃, the gap in r²SCAN+U was about 1 to 3 eV too narrow (against the measured gaps in Chen and Kaltsoyannis, J. Phys. Chem. C 126, 11426, 2022; Lukens et al., Chemical Science, 2023; and Itoh et al., Journal of Luminescence, 2009).", "With spin–orbit coupling a gap in r²SCAN+U is usually too narrow, so it needn't be nearer the real one than the gap without.", "r²SCAN+U can choose the wrong magnetic order, or give one to a crystal that really has none."], "caution": "The crystal's structure or ground state is in some doubt; see the notes after the results.", "values": {"refractive_index_at_long_wavelengths": 1.62, "electronic_permittivity": 2.64, "refractive_index_at_589_nm": 1.64, "refractive_index_at_589_nm_by_polarisation": {"across c": 1.63, "along c": 1.65}, "birefringence_at_long_wavelengths": 0.019, "birefringence_at_589_nm": 0.021, "abbe_number": 60, "onset_of_direct_absorption_at_1_per_μm_eV": 5.24, "onset_above_band_gap_eV": 1.69, "onset_of_direct_absorption_at_10_per_μm_eV": 6.22, "direct_absorption_at_589_nm_per_μm": 0, "efficiency_of_an_ideal_solar_cell_0.5_μm_thick_by_direct_absorption_percent": 0.0}, "structure": {"cell": {"a": 7.224, "c": 10.643}, "sites": [["Rb", "4f", "1/3", "2/3", 0.0573], ["U", "2b", 0, 0, 0], ["Si", "6h", 0.3968, 0.1324, 0.25], ["O", "6h", 0.4917, 0.3926, 0.25], ["O", "12i", 0.0287, 0.7603, 0.6222]], "relaxed_in": "r²SCAN+U (U = 1 eV on uranium)", "starting_structure": "a guess, made by putting other elements into another crystal's structure, and relaxing or resizing it with learned potentials"}, "ground_state": {"method": "r²SCAN+U", "program": "dft", "energy_above_hull_meV_per_atom": 0, "magnetic_order": "antiferromagnetic", "kind_of_order_is_decided_in_this_method": false}, "notes_on_the_results": {"notes": ["Every transition is moved up by 1.37 eV, which makes the least direct gap 3.55 eV, as in HSE06. That is also its band gap.", "The transition across r²SCAN+U's least direct gap, at M, is forbidden or nearly so: its Kane energy 2|p|²/m is under 0.01 eV. No transition at that point up to 3.0 eV higher has a mean Kane energy of 1 eV.", "Direct absorption that is under 1 per μm, but can still matter in a thick piece, begins at the least direct gap of 3.55 eV.", "Some polarisation reaches 1 per μm at 4.77 eV, and each has done so by 5.72 eV. But they don't all reach it at once until 6.23 eV. By axis, it is first reached at 5.71 eV across c and 4.77 eV along c.", "Up to 11 eV, the mean ε₂, smoothed by 0.1 eV, has a peak of 0.71 at 6.4 eV.", "The remaining notes are on the crystal's structure and ground state.", "The magnetic order is undecided, since the lowest states are too close to rank with confidence.", "The gap depends on the order: in r²SCAN+U and on the same k-points, another state, with a net moment of 2.0 μB per formula unit, has a gap that is 0.11 eV narrower."]}, "run_times": {"this_property": ["HSE06 single point with band energies, 2 runs (30 atoms, 18 k-points, bands at 2 k-points, spin-polarised): 7.1 to 10 min each on 16 vCPUs (Intel Xeon).", "PBEsol+U single point, 2 runs (30 atoms, 2×2×2 k-mesh, spin-polarised): 17 to 22 s each on 4 vCPUs (Intel Xeon).", "PBEsol+U search for the lowest filling of the orbitals (30 atoms, 2×2×2 k-mesh, spin-polarised, light settings): 2.3 min on 4 vCPUs (Intel Xeon).", "r²SCAN+U single point with independent-particle optics, 2 runs (30 atoms, 100 k-points, spin-polarised): 66 s (1 k-point for the optics, 69 empty bands) and 48 min (123 empty bands, k·p interpolation between the k-points) on 16 vCPUs (Intel Xeon).", "Together these used 18 vCPU-hours."]}}